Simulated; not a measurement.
{"series": "On ZnF₂(110), one Zn atom takes one hfac after another", "what_changes": "their number", "about": "These values are gathered from the members' own records, and the series may have further members that aren't given here. A pair of members is compared in the methods that have both. The methods disagree on it if two put it in opposite orders, each by more than any stated margin, and it's otherwise too close to tell if one is within that margin. Signs are counted likewise. A percentage is null where the mean size is within the margin. Agreement between methods doesn't show that they're right.", "quantities": [{"quantity": "the energy to take up the last ligand from its acid, in eV", "methods_and_checks": ["A model of a step in thermal atomic layer etching. Materials and reagents are varied systematically, so this pair needn't be a known or workable etch. Each value is the energy of its equation's right side less the left, so a large positive one is a very unfavourable step. What isn't in square brackets is a gas. Each gas is the one written molecule, though some would condense or form dimers, as those of Al and Ga do strongly. Plane-wave PAW DFT, with no zero-point terms. Learned potentials proposed the structures, r²SCAN+rVV10 converged them, and any other method is a single point on those. RPBE has no dispersion term, so can put a state that dispersion binds, as it does a large adsorbed molecule, far too high. This sort missed our check against the temperatures at which chlorosilanes and TiCl₄ begin to etch fluoride powders, which tests only an order. Over 17 cases, the energy of an atom's whole removal from one flat face in r²SCAN+rVV10 put 28 of 38 like pairs (74%) in the measured order, where the mark was 75% and chance gives 50%. Those cases rest on seven slabs, and no other ligand or sort of surface was tested. With two or more ligands on the atom, one search alone can miss a far lower form. "], "members": [{"member": "1", "note": "[surface] + Hhfac → [Zn with 1 hfac] + HF. hfac is hexafluoroacetylacetonate.", "r²SCAN+rVV10": -0.64, "HSE06-D3(BJ)": -0.39, "rev-vdW-DF2": -0.26, "RPBE": 0.85, "ωB97M-V": -0.58}, {"member": "2", "note": "[Zn with 1 hfac] + Hhfac → [Zn with 2 hfac] + HF. hfac is hexafluoroacetylacetonate. By a learned potential, the surface with 2 hfac on its Zn atom and 2 F fewer is metastable by about 1.2 eV. Its own record lists a doubt.", "r²SCAN+rVV10": 0.23, "HSE06-D3(BJ)": 0.51, "rev-vdW-DF2": 0.42, "RPBE": 1.71, "ωB97M-V": 0.19}], "agreement": {"margin": 0.03, "all methods but RPBE": {"on_each_member's_sign": {"agree": 2, "disagree": 0}, "on_each_pair's_order": {"agree": 1, "disagree": 0}}, "all methods": {"on_each_member's_sign": {"agree": 1, "disagree": 1}, "on_each_pair's_order": {"agree": 1, "disagree": 0}}, "HSE06-D3(BJ) against r²SCAN+rVV10": {"on_each_member's_sign": {"agree": 2, "disagree": 0}, "on_each_pair's_order": {"agree": 1, "disagree": 0}, "mean_difference": 0.265, "mean_absolute_difference_as_percent_of_the_mean_size": 60.9, "mean_absolute_difference_in_changes_between_members_as_percent_of_their_mean_size": 3.4}, "rev-vdW-DF2 against r²SCAN+rVV10": {"on_each_member's_sign": {"agree": 2, "disagree": 0}, "on_each_pair's_order": {"agree": 1, "disagree": 0}, "mean_difference": 0.285, "mean_absolute_difference_as_percent_of_the_mean_size": 65.5, "mean_absolute_difference_in_changes_between_members_as_percent_of_their_mean_size": 21.8}, "ωB97M-V against r²SCAN+rVV10": {"on_each_member's_sign": {"agree": 2, "disagree": 0}, "on_each_pair's_order": {"agree": 1, "disagree": 0}, "mean_difference": 0.01, "mean_absolute_difference_as_percent_of_the_mean_size": 11.5, "mean_absolute_difference_in_changes_between_members_as_percent_of_their_mean_size": 11.5}, "RPBE against r²SCAN+rVV10": {"on_each_member's_sign": {"agree": 1, "disagree": 1}, "on_each_pair's_order": {"agree": 1, "disagree": 0}, "mean_difference": 1.48, "mean_absolute_difference_as_percent_of_the_mean_size": 341.4, "mean_absolute_difference_in_changes_between_members_as_percent_of_their_mean_size": 1.1}}}, {"quantity": "the energy for the atom to leave with its ligands, in eV", "methods_and_checks": ["A model of a step in thermal atomic layer etching. Materials and reagents are varied systematically, so this pair needn't be a known or workable etch. Each value is the energy of its equation's right side less the left, so a large positive one is a very unfavourable step. What isn't in square brackets is a gas. Each gas is the one written molecule, though some would condense or form dimers, as those of Al and Ga do strongly. Plane-wave PAW DFT, with no zero-point terms. Learned potentials proposed the structures, r²SCAN+rVV10 converged them, and any other method is a single point on those. RPBE has no dispersion term, so can put a state that dispersion binds, as it does a large adsorbed molecule, far too high. This sort missed our check against the temperatures at which chlorosilanes and TiCl₄ begin to etch fluoride powders, which tests only an order. Over 17 cases, the energy of an atom's whole removal from one flat face in r²SCAN+rVV10 put 28 of 38 like pairs (74%) in the measured order, where the mark was 75% and chance gives 50%. Those cases rest on seven slabs, and no other ligand or sort of surface was tested. With two or more ligands on the atom, one search alone can miss a far lower form. "], "members": [{"member": "1", "note": "[Zn with 1 hfac] → [vacancy] + ZnF(hfac). In r²SCAN+rVV10 the vacancy can heal by 0.7 eV.", "r²SCAN+rVV10": 4.15, "HSE06-D3(BJ)": 3.45, "rev-vdW-DF2": 3.0, "RPBE": 0.73, "ωB97M-V": 3.9}, {"member": "2", "note": "[Zn with 2 hfac] → [vacancy] + Zn(hfac)₂. By a learned potential, the surface with 2 hfac on its Zn atom and 2 F fewer is metastable by about 1.2 eV. In r²SCAN+rVV10 the vacancy can heal by 0.7 eV. Its own record lists a doubt.", "r²SCAN+rVV10": 3.11, "HSE06-D3(BJ)": 2.16, "rev-vdW-DF2": 1.93, "RPBE": -1.45, "ωB97M-V": 2.92}], "agreement": {"margin": 0.03, "all methods but RPBE": {"on_each_member's_sign": {"agree": 2, "disagree": 0}, "on_each_pair's_order": {"agree": 1, "disagree": 0}}, "all methods": {"on_each_member's_sign": {"agree": 1, "disagree": 1}, "on_each_pair's_order": {"agree": 1, "disagree": 0}}, "HSE06-D3(BJ) against r²SCAN+rVV10": {"on_each_member's_sign": {"agree": 2, "disagree": 0}, "on_each_pair's_order": {"agree": 1, "disagree": 0}, "mean_difference": -0.825, "mean_absolute_difference_as_percent_of_the_mean_size": 22.7, "mean_absolute_difference_in_changes_between_members_as_percent_of_their_mean_size": 24.0}, "rev-vdW-DF2 against r²SCAN+rVV10": {"on_each_member's_sign": {"agree": 2, "disagree": 0}, "on_each_pair's_order": {"agree": 1, "disagree": 0}, "mean_difference": -1.17, "mean_absolute_difference_as_percent_of_the_mean_size": 32.1, "mean_absolute_difference_in_changes_between_members_as_percent_of_their_mean_size": 2.9}, "ωB97M-V against r²SCAN+rVV10": {"on_each_member's_sign": {"agree": 2, "disagree": 0}, "on_each_pair's_order": {"agree": 1, "disagree": 0}, "mean_difference": -0.22, "mean_absolute_difference_as_percent_of_the_mean_size": 6.1, "mean_absolute_difference_in_changes_between_members_as_percent_of_their_mean_size": 5.8}, "RPBE against r²SCAN+rVV10": {"on_each_member's_sign": {"agree": 1, "disagree": 1}, "on_each_pair's_order": {"agree": 1, "disagree": 0}, "mean_difference": -3.99, "mean_absolute_difference_as_percent_of_the_mean_size": 109.9, "mean_absolute_difference_in_changes_between_members_as_percent_of_their_mean_size": 109.6}}}, {"quantity": "the energy of the whole removal from this site, in eV", "methods_and_checks": ["A model of a step in thermal atomic layer etching. Materials and reagents are varied systematically, so this pair needn't be a known or workable etch. Each value is the energy of its equation's right side less the left, so a large positive one is a very unfavourable step. What isn't in square brackets is a gas. Each gas is the one written molecule, though some would condense or form dimers, as those of Al and Ga do strongly. Plane-wave PAW DFT, with no zero-point terms. Learned potentials proposed the structures, r²SCAN+rVV10 converged them, and any other method is a single point on those. RPBE has no dispersion term, so can put a state that dispersion binds, as it does a large adsorbed molecule, far too high. This sort missed our check against the temperatures at which chlorosilanes and TiCl₄ begin to etch fluoride powders, which tests only an order. Over 17 cases, the energy of an atom's whole removal from one flat face in r²SCAN+rVV10 put 28 of 38 like pairs (74%) in the measured order, where the mark was 75% and chance gives 50%. Those cases rest on seven slabs, and no other ligand or sort of surface was tested. With two or more ligands on the atom, one search alone can miss a far lower form. "], "members": [{"member": "1", "note": "[surface] + Hhfac → [vacancy] + ZnF(hfac) + HF. In r²SCAN+rVV10 the vacancy can heal by 0.7 eV.", "r²SCAN+rVV10": 3.51, "HSE06-D3(BJ)": 3.06, "rev-vdW-DF2": 2.74, "RPBE": 1.59, "ωB97M-V": 3.32}, {"member": "2", "note": "[surface] + 2 Hhfac → [vacancy] + Zn(hfac)₂ + 2 HF. In r²SCAN+rVV10 the vacancy can heal by 0.7 eV. Its own record lists a doubt.", "r²SCAN+rVV10": 2.7, "HSE06-D3(BJ)": 2.28, "rev-vdW-DF2": 2.09, "RPBE": 1.11, "ωB97M-V": 2.52}], "agreement": {"margin": 0.03, "all methods but RPBE": {"on_each_member's_sign": {"agree": 2, "disagree": 0}, "on_each_pair's_order": {"agree": 1, "disagree": 0}}, "all methods": {"on_each_member's_sign": {"agree": 2, "disagree": 0}, "on_each_pair's_order": {"agree": 1, "disagree": 0}}, "HSE06-D3(BJ) against r²SCAN+rVV10": {"on_each_member's_sign": {"agree": 2, "disagree": 0}, "on_each_pair's_order": {"agree": 1, "disagree": 0}, "mean_difference": -0.435, "mean_absolute_difference_as_percent_of_the_mean_size": 14.0, "mean_absolute_difference_in_changes_between_members_as_percent_of_their_mean_size": 3.7}, "rev-vdW-DF2 against r²SCAN+rVV10": {"on_each_member's_sign": {"agree": 2, "disagree": 0}, "on_each_pair's_order": {"agree": 1, "disagree": 0}, "mean_difference": -0.69, "mean_absolute_difference_as_percent_of_the_mean_size": 22.2, "mean_absolute_difference_in_changes_between_members_as_percent_of_their_mean_size": 19.8}, "ωB97M-V against r²SCAN+rVV10": {"on_each_member's_sign": {"agree": 2, "disagree": 0}, "on_each_pair's_order": {"agree": 1, "disagree": 0}, "mean_difference": -0.185, "mean_absolute_difference_as_percent_of_the_mean_size": 6.0, "mean_absolute_difference_in_changes_between_members_as_percent_of_their_mean_size": 1.2}, "RPBE against r²SCAN+rVV10": {"on_each_member's_sign": {"agree": 2, "disagree": 0}, "on_each_pair's_order": {"agree": 1, "disagree": 0}, "mean_difference": -1.75, "mean_absolute_difference_as_percent_of_the_mean_size": 56.5, "mean_absolute_difference_in_changes_between_members_as_percent_of_their_mean_size": 40.7}}}, {"quantity": "the energy of the whole removal from the bulk crystal, in eV", "methods_and_checks": ["A model of a step in thermal atomic layer etching. Materials and reagents are varied systematically, so this pair needn't be a known or workable etch. Each value is the energy of its equation's right side less the left, so a large positive one is a very unfavourable step. What isn't in square brackets is a gas. Each gas is the one written molecule, though some would condense or form dimers, as those of Al and Ga do strongly. Plane-wave PAW DFT, with no zero-point terms. Learned potentials proposed the structures, r²SCAN+rVV10 converged them, and any other method is a single point on those. RPBE has no dispersion term, so can put a state that dispersion binds, as it does a large adsorbed molecule, far too high. This sort missed our check against the temperatures at which chlorosilanes and TiCl₄ begin to etch fluoride powders, which tests only an order. Over 17 cases, the energy of an atom's whole removal from one flat face in r²SCAN+rVV10 put 28 of 38 like pairs (74%) in the measured order, where the mark was 75% and chance gives 50%. Those cases rest on seven slabs, and no other ligand or sort of surface was tested. With two or more ligands on the atom, one search alone can miss a far lower form. "], "members": [{"member": "1", "note": "[Zn's share of the crystal] + Hhfac → ZnF(hfac) + HF.", "r²SCAN+rVV10": 2.33, "HSE06-D3(BJ)": 2.05, "rev-vdW-DF2": 1.81, "RPBE": 1.03, "ωB97M-V": 2.19}, {"member": "2", "note": "[Zn's share of the crystal] + 2 Hhfac → Zn(hfac)₂ + 2 HF. Its own record lists a doubt.", "r²SCAN+rVV10": 1.52, "HSE06-D3(BJ)": 1.27, "rev-vdW-DF2": 1.16, "RPBE": 0.55, "ωB97M-V": 1.4}], "agreement": {"margin": 0.03, "all methods but RPBE": {"on_each_member's_sign": {"agree": 2, "disagree": 0}, "on_each_pair's_order": {"agree": 1, "disagree": 0}}, "all methods": {"on_each_member's_sign": {"agree": 2, "disagree": 0}, "on_each_pair's_order": {"agree": 1, "disagree": 0}}, "HSE06-D3(BJ) against r²SCAN+rVV10": {"on_each_member's_sign": {"agree": 2, "disagree": 0}, "on_each_pair's_order": {"agree": 1, "disagree": 0}, "mean_difference": -0.265, "mean_absolute_difference_as_percent_of_the_mean_size": 13.8, "mean_absolute_difference_in_changes_between_members_as_percent_of_their_mean_size": 3.7}, "rev-vdW-DF2 against r²SCAN+rVV10": {"on_each_member's_sign": {"agree": 2, "disagree": 0}, "on_each_pair's_order": {"agree": 1, "disagree": 0}, "mean_difference": -0.44, "mean_absolute_difference_as_percent_of_the_mean_size": 22.9, "mean_absolute_difference_in_changes_between_members_as_percent_of_their_mean_size": 19.8}, "ωB97M-V against r²SCAN+rVV10": {"on_each_member's_sign": {"agree": 2, "disagree": 0}, "on_each_pair's_order": {"agree": 1, "disagree": 0}, "mean_difference": -0.13, "mean_absolute_difference_as_percent_of_the_mean_size": 6.8, "mean_absolute_difference_in_changes_between_members_as_percent_of_their_mean_size": 2.5}, "RPBE against r²SCAN+rVV10": {"on_each_member's_sign": {"agree": 2, "disagree": 0}, "on_each_pair's_order": {"agree": 1, "disagree": 0}, "mean_difference": -1.14, "mean_absolute_difference_as_percent_of_the_mean_size": 59.0, "mean_absolute_difference_in_changes_between_members_as_percent_of_their_mean_size": 40.7}}}]}